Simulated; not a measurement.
{"formula": "C6H4CuN6O2", "space_group": "P2_1/m", "property": "lattice thermal conductivity", "of": {"temperature_K": 600}, "method": {"name": "the phonons' Boltzmann equation with three-phonon, four-phonon and isotope scattering but none by spins, and wave-like tunnelling between branches, on forces from r²SCAN+rVV10", "program": "The DFT code, phono3py 4.13 and FourPhonon 1.3, with our own scripts for the force constants", "known_error": "In our tests near 300 K, some in PBEsol, crystals that were too anharmonic for this method or had imaginary modes came out at 0.3 to 4 times the measured value."}, "notes": ["Those differ slightly, which adds to the error of any difference between the runs, and can by itself fail a check.", "An element's sites are numbered in the order in which the structure lists them.", "Wavevectors q are in the reciprocal axes of the conventional cell.", "The remaining notes are on the crystal's structure and ground state.", "Without a U, the gap in r²SCAN+rVV10 of a compound with moments on an open d shell can be several times too narrow.", "r²SCAN+rVV10 can choose the wrong magnetic order, or give one to a crystal that really has none."], "caution": "Some of these results are doubtful; see the notes after them.", "values": {"conductivity_W_per_m_K": null}, "structure": {"cell": {"a": 5.594, "b": 6.753, "c": 11.638, "beta": 97.75}, "sites": [["Cu", "2e", 0.1129, 0.25, 0.2595], ["C", "2e", 0.5936, 0.25, 0.2067], ["C", "2e", 0.6599, 0.25, 0.3345], ["C", "4f", 0.0477, 0.6475, 0.166], ["C", "4f", 0.1791, 0.6474, 0.3618], ["O", "2e", 0.4934, 0.25, 0.3952], ["O", "2e", 0.8848, 0.25, 0.3736], ["N", "2e", 0.365, 0.25, 0.1567], ["N", "2e", 0.3704, 0.25, 0.0427], ["N", "2e", 0.5969, 0.25, 0.0244], ["N", "2e", 0.7415, 0.25, 0.1263], ["N", "4f", 0.1132, 0.547, 0.2635], ["H", "4f", -0.0079, 0.5647, 0.0876], ["H", "4f", 0.2329, 0.5641, 0.4403]], "relaxed_in": "r²SCAN+rVV10", "starting_structure": "a measured one from the Crystallography Open Database"}, "ground_state": {"method": "r²SCAN+rVV10", "program": "dft", "energy_above_hull_meV_per_atom": 302, "magnetic_order": "antiferromagnetic"}, "notes_on_the_results": {"notes": ["The conductivity isn't settled, since the calculation gives its phonons a mean width of 29.8% of their frequencies, counting none as over 100%, which is too wide for the method, whose limit is 8%. That width may be the method's error, since the crystal has stiff bonds, with phonons up to 3242 cm⁻¹, and where such bonds swing, as in a molecular ion, this method can overstate four-phonon scattering. Without four-phonon scattering, whose calculated rates are unsure once they are so high, the mean width would be 4.1%. The fitted force constants give no imaginary phonon.", "Much of the heat would pass by tunnelling between modes, which this method overestimates in a crystal of weakly bound layers, chains or molecules. The solution itself came to 1.73 W/(m K), as a mean over directions. That and the figures below may be far off, and count as no values. In our tests, crystals that were too anharmonic mostly came out at 0.4 to 0.9 times their measured conductivities, but CuI at 4 times. The force constants were fitted to the forces in 36 randomly displaced supercells, with Born charges found by perturbation theory with PBEsol+U, on the crystal as relaxed in that, with a U of 7 eV on Cu.", "By direction, the solution came to 1.23 W/(m K) along a, 1.41 along b and 2.44 along c, and its principal values are 1.18, 1.41 and 2.59. The lowest lies 11° from a. The lowest isn't settled, since much of it is tunnelling between modes, which this method overestimates across weakly bound layers or chains.", "The forces are those of the antiferromagnetic state that was calculated, at 0 K. Its spins then have less symmetry than the crystal, so the fit averages the force constants over their domains, and misses the harmonic forces by 0.5%. Heat that the spins carry is left out, and so is their scattering of phonons. That scattering would lower the lattice's part, above all where the spins are disordered. In our test at 300 K, MnF₂, MnO and MnTe, and NiO and Fe₂O₃ with a U, came out at 0.7 to 1.4 times their measured conductivities, but Cr₂O₃ at 3.4 times.", "The heat capacity is 2.48 MJ/(m³ K). In displacements as large as classical thermal motion's, the cubic forces are 15% of the harmonic ones. The strongest bonds set that figure, which says little of a loosely held atom. Over all the modes, most of which carry little heat, the phonons' widths are on average 29.8% of their frequencies, and would be 4.1% without four-phonon scattering. Four-phonon collisions make 52% of the scattering of those that carry the heat.", "Half of the heat is carried by phonons below 152 cm⁻¹, and nine tenths below 304, in a spectrum that reaches 3242 and whose widest gap runs from 1639 to 3223. Half is carried by free paths of over 0.50 nm, in modes that hold 3.4% of the heat capacity. Half is carried by phonons that are faster than 1.8 km/s, and half by those that live longer than 0.28 ps. These medians follow whichever modes still carry the heat, so more scattering can raise them.", "By frequency, in steps of 50 cm⁻¹ from zero, the shares of the heat are 21, 12, 16, 15, 7, 18 and 7%, with 4% above 350. By branch, counted from the lowest at each wavevector, the first 6 carry 9, 9, 2, 2, 3 and 1%, and the other 108 together 73%.", "These are the 8 modes with the largest shares of the heat on this mesh of 147 wavevectors, each with its number of equivalent wavevectors, its frequency, speed and lifetime, and their joint share: branch 1 at q = (1/7, 0, 0), ×2, 12 cm⁻¹, 1.5 km/s, 9.7 ps, 4.6%; branch 2 at q = (0, 1/7, 0), ×2, 12 cm⁻¹, 1.8 km/s, 6.5 ps, 3.2%; branch 2 at q = (0, 0, 1/3), ×2, 15 cm⁻¹, 1.5 km/s, 5.1 ps, 2.8%; branch 5 at q = (0, 0, 1/3), ×2, 41 cm⁻¹, 3.1 km/s, 0.70 ps, 1.7%; branch 1 at q = (1/7, 1/7, 0), ×4, 21 cm⁻¹, 3.0 km/s, 0.50 ps, 1.5%; branch 2 at q = (0, 2/7, 0), ×2, 26 cm⁻¹, 2.0 km/s, 2.3 ps, 1.3%; branch 3 at q = (0, 1/7, 1/3), ×4, 42 cm⁻¹, 2.7 km/s, 0.37 ps, 1.0%; branch 32 at q = (0, 2/7, 1/3), ×4, 288 cm⁻¹, 3.3 km/s, 0.38 ps, 0.9%. The modes nearest Γ also stand for the longer waves that the mesh misses, so their shares, and those of the lowest frequencies, depend on the mesh. The four-phonon rates are sampled at random, so the lifetime and share of a mode that is scattered mostly that way can be far off.", "It would be 31% higher without four-phonon scattering, the same with one isotope of each element, and the same by relaxation times, which treat every collision as resisting the flow. Tunnelling between modes gives 93% of it, or 1.6 W/(m K), which is left out of the shares of the heat above. In grains of 100 nm, whose walls scatter every phonon, it is 1.72 W/(m K), or 99% as much. That includes 1.6 W/(m K) of tunnelling, which was calculated again with the walls' scattering added to the modes' widths. Of the heat in those grains, tunnelling aside, half is carried below 158 cm⁻¹ and nine tenths below 304, and the lowest three branches carry 19%. Tunnelling isn't calculated again for the mean values without four-phonon scattering and with one isotope of each element, but is held at 1.6 W/(m K).", "By the fitted force constants, the lowest optical mode at Γ is 32 cm⁻¹, moving the atoms mostly along b, with 32% of its kinetic energy on C (11% on C3), 28% on Cu, 23% on N (12% on N5) and 16% on O; and the lowest mode of the waves that double the cell, at q = (0, 0, 1/2), is 15 cm⁻¹, moving the atoms mostly along a, with 33% of its kinetic energy on N (10% on N5), 28% on C (13% on C3), 25% on Cu and 12% on O. Under 40 cm⁻¹ the fit can be off by tens of cm⁻¹, and can hide a weak instability. A mode can be low because its atoms are heavy, so these shares needn't show which atom is held most loosely.", "At 600 K its phonons are strongly damped. Heat then also shifts their frequencies, which is left out, and can change the value by a third or more. The widths and the four-phonon share may be too high, and the conductivity too low, since the crystal has stiff bonds, with phonons up to 3242 cm⁻¹, and where such bonds swing, as in a molecular ion, this method can overstate four-phonon scattering. Hydrogen's zero-point motion is large, and its effect on the force constants is left out. In our test, r²SCAN gave LiH 1.5 times its measured conductivity, and NaH 3 times a pressed pellet's.", "In its harmonic spectrum, by frozen waves, a mode at Γ or on the zone's boundary is too soft, beside the calculation's noise, to be sure of its frequency or that it's real."]}, "run_times": {"this_property": ["Drawing of randomly displaced supercells: 8 s on 4 vCPUs (Intel Xeon).", "r²SCAN+rVV10 single point, 31 runs (spin-polarised): from 44 s (380 atoms, 1 k-point) to 8.6 min (380 atoms, 2×2×2 k-mesh) on 16 vCPUs (AMD EPYC), summing to 59 min.", "r²SCAN+rVV10 single point, 8 runs (spin-polarised): from 4 s (304 atoms, 2 k-points) to 6 s (304 atoms, 4 k-points) on one H100 GPU, summing to 40 s.", "r²SCAN+rVV10 single point (380 atoms, 1 k-point, spin-polarised): 16 min on 16 vCPUs (AMD EPYC).", "PBEsol+U single point, 2 runs (76 atoms, 12 k-points, spin-polarised): 36 to 59 s each on 4 vCPUs.", "PBEsol+U search for the lowest filling of the orbitals (76 atoms, 4 k-points, spin-polarised, light settings): 35 s on 4 vCPUs (Intel Xeon 6975P-C).", "PBEsol+U relaxation, 2 runs (76 atoms, spin-polarised): 37 s (48 k-points, 2 steps) and 76 s (12 k-points, 15 steps) on 16 vCPUs (AMD EPYC).", "PBEsol+U single point with band energies, 2 runs (76 atoms, 48 k-points, spin-polarised): 6 s (bands at 42 k-points) and 6 s (bands at 104 k-points) on one H100 GPU.", "PBEsol+U single point with band energies (76 atoms, 48 k-points, bands at 63 k-points, spin-polarised): 93 s on 16 vCPUs (AMD EPYC).", "PBEsol+U DFPT permittivity and Born charges with their ground state (76 atoms, 20 k-points, 24-point k-mesh for the field's response in a reduced basis, spin-polarised): 12 min on 32 vCPUs (AMD EPYC).", "phono3py and FourPhonon, phonon Boltzmann transport with three-phonon scattering and randomly sampled four-phonon processes, after a fit of force constants to given forces (38 atoms, 147 three-phonon q-points): 15 min on 16 vCPUs (AMD EPYC).", "Together these used 31 vCPU-hours and 52 s of an H100."]}}